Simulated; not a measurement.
{"formula": "Sr3Sn2O7", "space_group": "Cmcm", "property": "pair of antisites", "of": {"defect": "Sn and Sr on each other's sites", "charge": 0}, "method": {"name": "r²SCAN supercell, relaxed in a fixed cell", "program": "dft", "known_error": "It wasn't checked against measurement; in seven tests a larger cell changed it by up to 0.34 eV, and may change it by more where the two atoms aren't neighbours or leave their sites."}, "notes": ["Two nearby atoms of unlike elements, from among Sn and Sr, were exchanged in a supercell of 96 atoms that repeats every 11.6 Å, and all atoms were relaxed in the fixed cell.", "Only the neutral defect was calculated, though in a crystal with a gap a charged one may cost less.", "An element's sites are numbered in the order in which the structure lists them.", "The values leave out spin–orbit coupling.", "The remaining notes are on the crystal's structure and ground state.", "The gap in r²SCAN is typically 20 to 30% too narrow, by our tests."], "values": {"energy_to_exchange_two_nearby_atoms_eV": 3.91}, "structure": {"cell": {"a": 20.539, "b": 5.798, "c": 5.722}, "sites": [["Sr", "4c", 0, 0.2468, 0.25], ["Sr", "8g", 0.1868, 0.2387, 0.25], ["Sn", "8g", 0.0985, 0.7489, 0.25], ["O", "4c", 0, 0.6836, 0.25], ["O", "8e", 0.0843, 0, 0], ["O", "8e", 0.3898, 0, 0], ["O", "8g", 0.197, 0.8036, 0.25]], "relaxed_in": "r²SCAN", "starting_structure": "a calculated one from the Materials Project"}, "ground_state": {"method": "r²SCAN", "program": "dft", "energy_above_hull_meV_per_atom": 1, "magnetic_order": "none"}, "notes_on_the_results": {"notes": ["The cheapest pair is Sn–Sr2 (3.47 Å), whose exchange takes 3.91 eV.", "The mean distance to the atoms that were nearest to each site goes from 2.05 to 2.36 Å with Sr on Sn's site (6 O) and from 2.54 to 2.10 Å with Sn on Sr2's site (4 O). The distances that shorten by 0.4 Å or more, to under 3.6 Å, are 2 O–Sr from 2.88 to 2.45 Å, 3 O–Sn from 2.58 to 2.10 Å, 1 O–Sn from 2.88 to 2.16 Å, 1 O–Sn from 2.90 to 2.33 Å, 1 O–O from 4.11 to 3.06 Å, 3 O–O from 3.64 to 3.09 Å and 8 more, which may include new bonds. Besides, 3 O move by 0.6 to 1.0 Å.", "The crystal's gap in r²SCAN is 3.14 eV, and the swap leaves 4.0 electrons in it, about 0.5 eV above the valence band. Further filled levels lie up to about 0.2 eV above the valence band.", "The swap is set against the supercell relaxed without it, which lies 0.11 eV under the undistorted crystal. A learned potential (PET-OMat) finds the crystal itself ready to distort, as DFT does, so DFT started from the undistorted crystal. Other minima weren't looked for, and one may be lower. Also relaxed: Sn–Sr2 (3.39 Å), 0.05 eV higher; Sn–Sr2 (3.37 Å), 0.23 eV higher; Sn–Sr1 (3.50 Å), 1.27 eV higher; Sn–Sr1 (3.52 Å), 1.35 eV higher; Sn–Sr1 (3.55 Å), 1.37 eV higher."]}, "run_times": {"this_property": ["The learned potential PET-OMat, relaxations of a supercell with an antisite pair (96 atoms, 6 defect positions): 67 s on 16 vCPUs (Intel Xeon).", "r²SCAN relaxation in a fixed cell, 7 runs (96 atoms, 4 k-points): from 28 s (5 steps) to 68 s (11 steps) on 16 vCPUs (AMD EPYC), summing to 5.7 min.", "r²SCAN single point, 16 runs: from 15 s (24 atoms, 64 k-points) to 63 s (96 atoms, 16 k-points) on 16 vCPUs (AMD EPYC), summing to 10 min.", "r²SCAN single point (24 atoms, 16 k-points): 16 s on 4 vCPUs (AMD EPYC).", "Together these used 4.5 vCPU-hours.", "Its runs, timed or not, include those on the perfect crystal."]}}